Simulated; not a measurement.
{"formula": "SrPdO(AsO4)", "space_group": "C2/c", "property": "a calculation that gave no result", "of": {"calculation": "a fit to the energies of spin orders", "settings": {"transition": "Néel"}}, "method": {"name": "a fit to the energies of spin orders, for the crystal as relaxed in r²SCAN", "program": "The DFT code for the ground state"}, "notes": ["The remaining notes are on the crystal's structure and ground state.", "r²SCAN can choose the wrong magnetic order, or give one to a crystal that really has none."], "caution": "The crystal's structure or ground state is in some doubt; see the notes after the results.", "structure": {"cell": {"a": 7.273, "b": 9.362, "c": 6.825, "beta": 103.35}, "sites": [["Sr", "4e", 0, 0.3621, 0.25], ["Pd", "4a", 0, 0, 0], ["As", "4e", 0, 0.7132, 0.25], ["O", "4e", 0, 0.0867, 0.25], ["O", "8f", 0.1273, 0.3931, 0.9282], ["O", "8f", 0.1362, 0.1792, 0.636]], "relaxed_in": "r²SCAN", "starting_structure": "a calculated one from the Alexandria database"}, "ground_state": {"method": "r²SCAN", "program": "dft", "energy_above_hull_meV_per_atom": 71, "magnetic_order": "antiferromagnetic"}, "notes_on_the_results": {"notes": ["The calculation in r²SCAN gave no ordering temperature. The couplings were to be fitted to the energies of collinear orders. 16 runs were made, in cells of up to 32 atoms, of which 11 are left out, for moments that changed their sizes or directions. The k-meshes have 80 to 180 points. That leaves too few to fix the couplings, so there are no values. Spins that turn over or change size with their order don't follow a Heisenberg model.", "The remaining notes are on the crystal's structure and ground state.", "In r²SCAN, a gap as narrow as this crystal's is often half the real one, or less."]}, "run_times": {"this_calculation": ["r²SCAN single point, 24 runs (spin-polarised): from 14 s (16 atoms, 180 k-points) to 82 s (32 atoms, 108 k-points) on 16 vCPUs (AMD EPYC), summing to 15 min."]}}